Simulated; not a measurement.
{"formula": "Hf2AuZn16", "space_group": "R3m", "property": "Bader charges", "method": {"name": "r²SCAN, with Bader's analysis of the density", "program": "our DFT code", "known_error": "In our tests on over 100 crystals, our DFT code's and VASP's mean charges of an element differed by 0.01 e in the median, and by about 0.3 e at most, in perchlorates, where our DFT code's match a calculation with all the electrons."}, "notes": ["Sites are numbered by element in the order of the structure's list, and are given only where an element's atoms differ by 0.05 e or more.", "A Bader charge is not an oxidation state: in a salt it's usually smaller, and in an alloy it also counts how the atoms share the space.", "Our own script averages the atoms' charges, and gives any maximum of the density on a bond between two like atoms of a non-metal or metalloid to those atoms.", "Electrons between the atoms, as in an electride, count as an atom's unless the density has a maximum there.", "The values leave out spin–orbit coupling."], "structure": {"cell": {"a": 8.711, "c": 12.778}, "sites": [["Hf", "3a", 0, 0, 0], ["Hf", "3a", 0, 0, 0.3266], ["Au", "3a", 0, 0, 0.5616], ["Zn", "3a", 0, 0, 0.7697], ["Zn", "9b", 0.1598, 0.8402, 0.1499], ["Zn", "9b", 0.1691, 0.8309, 0.499], ["Zn", "9b", 0.1731, 0.8269, 0.8476], ["Zn", "18c", 0.03, 0.3627, 0.3318]], "relaxed_in": "r²SCAN", "starting_structure": "a calculated one from the Alexandria database"}, "values": {"mean_charges_e": {"Hf": 1.5, "Au": -1.03, "Zn": -0.12}, "charges_of_unlike_sites_e": {"Zn1": -0.03, "Zn2": -0.11, "Zn3": -0.03, "Zn4": -0.21, "Zn5": -0.15}, "mean_basin_volumes_Å3": {"Hf": 16.6, "Au": 21.4, "Zn": 14.1}}, "ground_state": {"method": "r²SCAN", "program": "our DFT code", "energy_above_hull_meV_per_atom": 16, "magnetic_order": "none"}, "run_times": {"this_property": ["Our DFT code, r²SCAN single point with Bader charges (19 atoms, 400 k-points): 72 s on 16 vCPUs (Intel Xeon)."]}}